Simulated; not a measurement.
{"formula": "KYS2", "space_group": "R-3m", "property": "Seebeck coefficient against doping and temperature", "of": {"carriers": "holes"}, "method": {"name": "Boltzmann equation at a constant relaxation time, on r²SCAN's bands with spin–orbit coupling and without rVV10", "program": "The DFT code and BoltzTraP2 26.3.1", "known_error": "In our only tests with gaps over 1 eV in r²SCAN, on three oxides and TiCoSb, whose gaps reach 2.2 eV, it fell short of all 14 measured coefficients, typically by a third."}, "notes": ["BoltzTraP2 interpolated the bands from 231 k-points that symmetry leaves distinct, and misses further points near the edges by about 1 meV.", "Each mass is that of one parabolic band with as many holes and the same conductivity or Seebeck coefficient.", "The values without an axis are for grains of all orientations side by side.", "While one sign of carrier conducts, the coefficient depends on how the relaxation time changes with energy, and not on its length. The second set of values has scattering in proportion to the density of states, which in doped crystals missed measurements by more, nearly always falling short, and sometimes had the wrong sign.", "Doping only moves the Fermi level in the static crystal's bands, which is crude at 10²¹ per cm³. Phonon drag and polarons are left out, and whether the crystal can be so doped or so heated isn't calculated.", "The remaining notes are on the crystal's structure and ground state.", "The gap in r²SCAN+rVV10 is typically 20 to 30% too narrow, by our tests."], "caution": "Some of these results are doubtful; see the notes after them.", "structure": {"cell": {"a": 4.025, "c": 21.805}, "sites": [["K", "3a", 0, 0, 0], ["Y", "3b", 0, 0, 0.5], ["S", "6c", 0, 0, 0.2348]], "relaxed_in": "r²SCAN+rVV10", "starting_structure": "a measured one from the Crystallography Open Database"}, "values": {"net_doping_per_cm3": [1e+18, 1e+19, 1e+20, 1e+21], "seebeck_coefficient_microvolt_per_K": {"300 K": [523, 330, 170, 51], "600 K": [651, 454, 265, 113], "900 K": [726, 529, 334, 167]}, "seebeck_coefficient_with_scattering_by_density_of_states_microvolt_per_K": {"300 K": [422, 230, 84, 8], "600 K": [548, 352, 170, 36], "900 K": [623, 425, 234, 75]}, "seebeck_coefficient_by_axis_microvolt_per_K": {"a": {"300 K": [524, 332, 173, 49], "600 K": [651, 454, 264, 108], "900 K": [724, 526, 331, 163]}, "c": {"300 K": [505, 311, 139, 93], "600 K": [648, 452, 270, 180], "900 K": [758, 561, 370, 212]}}, "conductivity_over_relaxation_time_1e18_per_ohm_m_s": {"300 K": [0.029, 0.29, 2.6, 20], "600 K": [0.024, 0.23, 2.3, 18], "900 K": [0.019, 0.19, 1.9, 16]}, "conductivity_over_relaxation_time_by_axis_1e18_per_ohm_m_s": {"a": {"300 K": [0.04, 0.4, 3.6, 29], "600 K": [0.033, 0.33, 3.2, 25], "900 K": [0.026, 0.26, 2.6, 21]}, "c": {"300 K": [0.0075, 0.074, 0.63, 2.9], "600 K": [0.0052, 0.051, 0.48, 4.0], "900 K": [0.0046, 0.045, 0.45, 4.3]}}, "fermi_level_below_the_valence_band_top_eV": {"300 K": [-0.09, -0.02, 0.05, 0.2], "600 K": [-0.25, -0.13, 0.0, 0.18], "900 K": [-0.44, -0.26, -0.08, 0.14]}, "conductivity_mass_in_electron_masses": {"300 K": [0.96, 0.98, 1.1, 1.4], "600 K": [1.2, 1.2, 1.2, 1.6], "900 K": [1.5, 1.5, 1.5, 1.8]}, "seebeck_mass_in_electron_masses": {"300 K": [1.3, 1.3, 1.6, 1.7], "600 K": [1.7, 1.7, 1.8, 2.1], "900 K": [2.0, 2.0, 2.1, 2.4]}, "highest_power_factor_over_relaxation_time_1e10_W_per_m_K2_s": {"300 K": 9.0, "600 K": 23, "900 K": 44}, "doping_at_that_power_factor_per_cm3": {"300 K": 3e+20, "600 K": 6e+20, "900 K": 1e+21}, "seebeck_coefficient_at_that_power_factor_microvolt_per_K": {"300 K": 117, "600 K": 141, "900 K": 167}, "gap_of_these_bands_eV": 2.68}, "ground_state": {"method": "r²SCAN+rVV10", "program": "dft", "energy_above_hull_meV_per_atom": 0, "magnetic_order": "none"}, "notes_on_the_results": {"notes": ["The bands have a gap of 2.68 eV, against a gap of 2.71 eV without spin–orbit coupling.", "Within 0.3 eV of their top, the valence bands have maxima at Γ (one valley) and at Γ (one valley, 0.06 eV lower).", "The highest power factor is sought among the dopings of 10¹⁷ to 10²¹ per cm³ that give the coefficient the carriers' own sign, and leave the Fermi level within 0.5 eV of the gap. At 900 K it is still rising at one of those limits."]}, "run_times": {"this_property": ["r²SCAN single point, 2 runs (4 atoms): 3 s (108 k-points) and 5 s (400 k-points) on 4 vCPUs (AMD EPYC).", "r²SCAN single point with band energies, 2 runs (4 atoms, 108 k-points): 5 s (bands at 8 k-points) and 6 s (bands at 68 k-points) on 4 vCPUs (AMD EPYC).", "r²SCAN+SOC single point with band energies (4 atoms, 108 k-points, bands at 50 k-points): 14 s on 4 vCPUs (Intel Xeon).", "r²SCAN+SOC single point with band energies, 2 runs (4 atoms, 108 k-points): 6 s (bands at 133 k-points) and 6 s (bands at 88 k-points) on 16 vCPUs (AMD EPYC).", "BoltzTraP2, band interpolation and Boltzmann transport (4 atoms, 4 bands, 231 irreducible k-points): 7 s on 4 vCPUs (AMD EPYC).", "BoltzTraP2, band interpolation and search for valleys (4 atoms, 4 bands, 231 irreducible k-points): 4 s on 4 vCPUs (AMD EPYC).", "Together these used 6.1 vCPU-minutes."]}}